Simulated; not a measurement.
{"formula": "MgRuZn6", "space_group": "C2/m", "property": "Bader charges", "method": {"name": "r²SCAN, with Bader's analysis of the density", "program": "our DFT code", "known_error": "In our tests on over 100 crystals, our DFT code's and VASP's mean charges of an element differed by 0.01 e in the median, and by about 0.3 e at most, in perchlorates, where our DFT code's match a calculation with all the electrons."}, "notes": ["A Bader charge is not an oxidation state: in a salt it's usually smaller, and in an alloy it also counts how the atoms share the space.", "Our own script averages the atoms' charges, and gives any maximum of the density on a bond between two like atoms of a non-metal or metalloid to those atoms.", "Electrons between the atoms, as in an electride, count as an atom's unless the density has a maximum there."], "values": {"mean_charges_e": {"Mg": 1.58, "Ru": -0.98, "Zn": -0.1}, "mean_basin_volumes_Å3": {"Mg": 5.5, "Ru": 20.3, "Zn": 14.7}}, "structure": {"cell": {"a": 5.324, "b": 8.552, "c": 5.062, "beta": 97.49}, "sites": [["Mg", "2a", 0, 0, 0], ["Ru", "2b", 0, 0.5, 0], ["Zn", "4i", 0.2607, 0, 0.5154], ["Zn", "8j", 0.1765, 0.2548, 0.7507]], "relaxed_in": "r²SCAN", "starting_structure": "a calculated one from the Alexandria database"}, "ground_state": {"method": "r²SCAN", "program": "our DFT code", "energy_above_hull_meV_per_atom": 79, "magnetic_order": "none"}, "run_times": {"this_property": ["Our DFT code, r²SCAN single point with Bader charges (8 atoms, 900 k-points): 15 s on 16 vCPUs (AMD EPYC)."]}}